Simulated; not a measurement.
{"formula": "CrRu4Ga3", "space_group": "I4/mmm", "property": "electric field gradients and quadrupole couplings", "method": {"name": "r²SCAN", "program": "dft", "known_error": "In our tests on 74 crystals, none a known magnet or with a U, 83 quadrupole couplings lay typically 10% from the measured ones, but small ones can be far off, and in four salts with nearly degenerate d orbitals Fe's Mössbauer splittings were mostly 1.6 to 3 times too large."}, "notes": ["The gradients are for atoms at rest. Vzz is the tensor's principal value of largest size. A coupling is the size of eQVzz/h, for the isotope's tabulated quadrupole moment Q (Stone, IAEA, INDC(NDS)-0833, 2021). A site's number counts its element's sites in the structure's order.", "The gradients are those of the magnetic state, whose order, uneven filling of the orbitals or slight distortion can give a site a gradient or an asymmetry that the structure's symmetry forbids. Where it makes a site's atoms differ, the largest is given. An NQR line leaves out the hyperfine field of that order, which would split it.", "The remaining notes are on the crystal's structure and ground state.", "r²SCAN puts the magnetic metals Cr, Fe and Co too low in energy beside many of their compounds, so one that has been made can seem unstable, most of all where that element is among its competing phases.", "r²SCAN can give a metal moments that are too large, or that the real one lacks, and can choose the wrong order."], "caution": "Some of these results are doubtful; see the notes after them.", "values": {"sites": {"Cr": {"Vzz_1e21_V_per_m2": -0.75, "asymmetry": 0.0, "isotope": "53Cr", "quadrupole_coupling_size_MHz": 2.71, "highest_NQR_line_MHz": 1.35}, "Ru": {"Vzz_1e21_V_per_m2": -0.88, "asymmetry": 0.01, "isotope": "101Ru", "quadrupole_coupling_size_MHz": 9.83, "highest_NQR_line_MHz": 2.95}, "Ga1": {"Vzz_1e21_V_per_m2": 1.87, "asymmetry": 0.0, "Vzz_axis": "along c", "isotope": "69Ga", "quadrupole_coupling_size_MHz": 7.74, "highest_NQR_line_MHz": 3.87}, "Ga2": {"Vzz_1e21_V_per_m2": -0.93, "asymmetry": 0.0, "Vzz_axis": "along c", "isotope": "69Ga", "quadrupole_coupling_size_MHz": 3.83, "highest_NQR_line_MHz": 1.91}}}, "structure": {"cell": {"a": 4.243, "c": 11.956}, "sites": [["Cr", "2a", 0, 0, 0], ["Ru", "8g", 0, 0.5, 0.1268], ["Ga", "2b", 0, 0, 0.5], ["Ga", "4e", 0, 0, 0.249]], "relaxed_in": "r²SCAN", "starting_structure": "a calculated one from the Alexandria database"}, "ground_state": {"method": "r²SCAN", "program": "dft", "energy_above_hull_meV_per_atom": 2, "magnetic_order": "ferromagnetic"}, "notes_on_the_results": {"notes": ["By Löwdin's projections, Ga1's p orbital along the axis of Vzz holds 0.71 electrons, and the two across it 0.81 each on average; Ga2's p orbital along the axis of Vzz holds 0.78 electrons, and the two across it 0.73 each on average. These counts move charge from anions to cations, so they compare only between sites with like neighbours, and to about 0.03 electron. In our tests an imbalance of under 0.2 electron followed the gradient poorly.", "At Cr and Ru, a coarser mesh of k-points may change the gradient by up to a quarter, or by 0.04 × 10²¹ V/m² where it is small."]}, "run_times": {"this_property": ["r²SCAN single point with electric field gradients, 2 runs (8 atoms, spin-polarised): 34 s (1,728 k-points) and 79 s (4,000 k-points) on 16 vCPUs (AMD EPYC).", "r²SCAN single point (8 atoms, 1,024 k-points, spin-polarised): 86 s on 4 vCPUs (AMD EPYC).", "Together these used 36 vCPU-minutes."]}}